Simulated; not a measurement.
{"formula": "AgAuSn4", "space_group": "P2/m", "property": "Mössbauer parameters", "of": {"nucleus": "197Au"}, "method": {"name": "r²SCAN", "program": "dft", "known_error": "Those of linear gold(I) were 11 to 38% too small, and those of square-planar gold(III) up to 1.9 mm/s off, most of all where the measured one is near zero."}, "notes": ["Spin–orbit coupling is left out, which can move the gradients at and beside Au and Sn. In our tests it moved some heavy elements' by next to nothing, and Bi's in Bi₂Se₃ by over half.", "The line was fitted to shifts from −1.47 to +2.45 mm/s, so one outside that range may be further off.", "The remaining notes are on the crystal's structure and ground state.", "r²SCAN puts grey tin, the reference for Sn, about 0.1 eV per atom too far below white tin, the metal (against the real difference in Mehl et al., arXiv:2010.07168). So a metal's formation energy can be about 0.1 eV too high for each Sn atom, as our fit to measured intermetallics also finds, with a wide scatter. That changes its energy above the hull only where elemental Sn is a competing phase."], "structure": {"cell": {"a": 4.777, "b": 4.69, "c": 6.818, "beta": 94.22}, "sites": [["Ag", "1a", 0, 0, 0], ["Au", "1h", 0.5, 0.5, 0.5], ["Sn", "2m", 0.482, 0, 0.7513], ["Sn", "2n", 0.0153, 0.5, 0.744]], "relaxed_in": "r²SCAN", "starting_structure": "a calculated one from the Alexandria database"}, "values": {"sites": {"Au": {"isomer_shift_mm_per_s": null, "quadrupole_splitting_mm_per_s": -0.26, "Vzz_1e21_V_per_m2": -2.26, "asymmetry": 0.78, "Vzz_axis": "at 16° to its shortest bond (to Sn)"}}}, "ground_state": {"method": "r²SCAN", "program": "dft", "energy_above_hull_meV_per_atom": 96, "magnetic_order": "none"}, "notes_on_the_results": {"notes": ["The parameters are for atoms at rest. Velocities are for the γ ray of 77.3 keV. The splitting has the sign of eQVzz, for the ground level's tabulated quadrupole moment Q of +547 mb (Stone, IAEA, INDC(NDS)-0833, 2021).", "At Au the isomer shift comes out as +2.51 mm/s.", "At Au, a coarser mesh of k-points changes the quadrupole splitting by 0.04 mm/s.", "By Löwdin's projections in the DFT code, Au's d orbitals hold 9.59 electrons, and dxy + dx²−y² − (dxz + dyz)/2 − dz² is +0.01, with z along the axis of Vzz. These counts move charge from anions to cations, so they compare only between sites with like neighbours, and to about 0.03 electron. A positive imbalance makes Vzz more positive, but uneven p orbitals, which aren't counted, often outweigh it.", "The isomer shift is against a source in Pt, from the density at the nucleus by a straight line that is fitted to the measured shifts of 12 sites. It misses those by nearly a fifth of their range, so the shift isn't given as a value.", "The remaining notes are on the crystal's structure and ground state.", "The crystal's relaxation began in space group P-1 with 6 atoms in the primitive cell, and ended within 0.03 Å of the higher symmetry of space group P2/m."]}, "run_times": {"this_property": ["r²SCAN single point with electric field gradients (6 atoms, 2,574 k-points): 72 s on 16 vCPUs (Intel Xeon).", "r²SCAN single point with electric field gradients on a coarser k-mesh as a check (6 atoms, 1,260 k-points): 84 s on 4 vCPUs (Intel Xeon).", "r²SCAN single point (6 atoms, 594 k-points): 35 s on 4 vCPUs (AMD EPYC).", "Together these used 27 vCPU-minutes."]}}